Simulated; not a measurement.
{"formula": "Mg2ScNb3N6", "space_group": "C2/m", "property": "Bader charges", "method": {"name": "r²SCAN, with Bader's analysis of the density", "program": "our DFT code", "known_error": "In our tests on over 100 crystals, our DFT code's and VASP's mean charges of an element differed by 0.01 e in the median, and by about 0.3 e at most, in perchlorates, where our DFT code's match a calculation with all the electrons."}, "notes": ["A Bader charge is not an oxidation state: in a salt it's usually smaller, and in an alloy it also counts how the atoms share the space.", "Our own script averages the atoms' charges, and gives any maximum of the density on a bond between two like atoms of a non-metal or metalloid to those atoms.", "Electrons between the atoms, as in an electride, count as an atom's unless the density has a maximum there."], "structure": {"cell": {"a": 5.325, "b": 9.212, "c": 5.469, "beta": 108.73}, "sites": [["Mg", "4g", 0, 0.3345, 0], ["Sc", "2a", 0, 0, 0], ["Nb", "2d", 0, 0.5, 0.5], ["Nb", "4h", 0, 0.1755, 0.5], ["N", "4i", 0.2495, 0, 0.7399], ["N", "8j", 0.25, 0.3312, 0.7495]], "relaxed_in": "r²SCAN", "starting_structure": "a calculated one from the Alexandria database"}, "values": {"mean_charges_e": {"Mg": 1.73, "Sc": 1.83, "Nb": 2.03, "N": -1.9}, "mean_basin_volumes_Å3": {"Mg": 4.6, "Sc": 8.5, "Nb": 10.7, "N": 12.9}}, "ground_state": {"method": "r²SCAN", "program": "our DFT code", "energy_above_hull_meV_per_atom": 95, "magnetic_order": "none"}, "run_times": {"this_property": ["Our DFT code, r²SCAN single point with Bader charges (12 atoms, 800 k-points): 15 s on 16 vCPUs (Intel Xeon)."]}}